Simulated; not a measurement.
{"case": "Al in place of Si at the interface of C49-TiSi₂(131) on Si(111)", "method": "The results below are calculated by density functional theory, and not measured. Each follows the name of its functional. The learned potential PET-MAD relaxed 312 starting structures. From its lowest and displacements of the best, r²SCAN in our DFT code (PAW, 500 eV, Gaussian smearing of 0.1 eV) relaxed 29 to 0.02 eV/Å on a shifted 3×2 k-mesh, and gave the listed sites' values on 6×4. The slab has a dipole correction. Its two ends are held, at the distance that PET-MAD's relaxation or else the clean cell gave, unless r²SCAN's stress across it was over 0.3 GPa and so reset that. HSE06, also in our DFT code, ran on the whole cell at r²SCAN's structures. Its value is its difference from r²SCAN on 4×3, added to r²SCAN's. Taking that on 3×2 instead moves the energies and shifts that are given by up to 0.01 eV. For 5 of HSE06's sites our DFT code warned that a state with a gap or unpaired electrons might lie lower, which wasn't pursued. Band edges are the bulk crystal's in the same functional, placed in the cell by the potential at its atoms. For the lower density, only each region's lowest site, and any undistorted rival of a distorted one, were relaxed again by r²SCAN in a wider cell, with spin where they had it and values on 3×3. The meshes leave a change of under about 0.03 eV between the densities unresolved. A site has spin only where a moment is given. Nothing has spin–orbit coupling.", "check_against_measurements": "This method failed its check against measurements: r²SCAN missed 14 segregation and partition energies at silicides and germanides by 0.46 eV (root mean square), against 0.28 eV for guessing zero, though nearly all of those rest on one study each and about half weren't at equilibrium. Its shifts at the lowest site missed 22 measured changes in the effective barrier, mostly at unknown densities of dopant, by 0.26 eV, against 0.29 eV for guessing no change, and had the right sign for only 11 of the 15 that were 0.1 eV or more. No measurement tested the segregation energy from the semiconductor's interior, which site is lowest, the barriers themselves, or any value in HSE06 or at the lower density.", "numerical_checks": "In 24 cases at contacts, r²SCAN single points in VASP came within 0.08 eV of our DFT code's for one segregation energy each and any shift, and a finer k-mesh moved those by up to 0.04 eV. A longer search found no lower site for that energy but for a form of Se in Si that only a dense sheet can take. A slab thinner by a fifth moved four dopants' energies at one contact by up to 0.07 eV from the semiconductor's interior and 0.13 eV from the metal's.", "limits": "This is one ordered interface at 0 K, with one dopant atom in each cell. It has no steps, dislocations, vacancies, clusters or second phases, which can dominate a real sample, and nothing tests whether so much of the dopant would dissolve.", "interface": "Calculated figures here are r²SCAN's, unless another method is named. C49-TiSi₂ (space group Cmcm, with a = 3.53, b = 13.52 and c = 3.57 Å before straining) is laid with its (131) face on Si(111), and its [1 −1 2] direction along the semiconductor's [1 0 −1]. The semiconductor has r²SCAN's own lattice, and the contact is strained to fit it, by −1.8% along that direction and +1.1% across it, with a shear strain of 1.5%. This orientation was picked because it fits a small cell, and needn't be the one in which a real film grows. The Si ends in a plane of 6 Si. The next plane has 8 Si and 4 Ti, and the one over it 8 Si and 4 Ti. The bonds from the semiconductor to the contact, up to 1.2 times the sum of the covalent radii, are 4 Si–Ti of 2.55 to 3.00 Å and 4 Si–Si of 2.40 to 2.53 Å. The slab has 29 Å of the semiconductor under 16 Å of the contact. The contact's far face is held on the strained crystal's sites, and is bare. Hydrogen closes every bond of the semiconductor's far face. The learned potential PET-MAD searched over where each crystal ends and how the two lie, with single atoms of Ti and Si added or removed, and r²SCAN relaxed 10 of its lowest structures. The lowest of those was taken. Short anneals with that potential then found no lower arrangement of the same atoms. The search may have missed a lower structure, and kept only abrupt ones, so any mixing or further reaction of the two crystals is left out. The structure wasn't compared with a measured one.", "definitions": "The segregation energy is that of the cell with Al on the lowest site found at the interface, less that with it on the lowest found in one side's interior, both in place of Si. It is negative where the dopant prefers the interface, which reaches from about 4.7 Å under the boundary to 4.5 Å over it. The boundary is the height at which Si, below, meets C49-TiSi₂. The energies in sites count from that lowest site at the interface. Every cell is neutral and has one dopant, so in an interior too the dopants form a sheet. Its carriers can pass to the other side, 1 to 2 nm away, so that reference isn't a bulk crystal's at a set Fermi level. The shift is the doped cell's barrier for electrons less the clean cell's, from the electrostatic potential at the deep atoms of each side, so that it includes any band bending in the first 1 to 2 nm. The barrier for holes changes by as much the other way. A barrier lies between the Fermi level and a band edge of bulk Si, and is negative where the Fermi level is in that band. Al was also tried in place of Ti or as an interstitial, with DFT only where the potential put that near the lowest. Sites that replace different atoms are compared at the chemical potentials that the crystals Si and TiSi₂ set.", "warnings": ["Some of these results are doubtful; see the notes after them."], "dopant_density_in_1e14_per_cm2": 1.3, "segregation_energy_eV": {"from the interior of Si": {"r2SCAN": -1.25, "HSE06": -1.45}, "from the interior of C49-TiSi₂": {"r2SCAN": -0.13, "HSE06": -0.18}}, "electron_barrier_shift_eV": {"r2SCAN": -0.07, "HSE06": -0.1}, "lowest_site_at_the_interface": {"relaxed_in": "r2SCAN", "place": "the first atomic layer of C49-TiSi₂", "sort": "in place of Si", "height_over_the_boundary_A": 1.0, "neighbours": "3 Si at 2.54 to 2.70 Å and 3 Ti at 2.75 to 2.86 Å", "replaces_atom": 131}, "partition_energy_eV": {"inside C49-TiSi₂ less inside Si": {"r2SCAN": -1.13, "HSE06": -1.27}}, "barriers_eV": {"r2SCAN": {"clean": {"for electrons": 0.68, "for holes": 0.1}, "doped": {"for electrons": 0.61, "for holes": 0.17}}, "HSE06": {"clean": {"for electrons": 0.89, "for holes": 0.26}, "doped": {"for electrons": 0.79, "for holes": 0.36}}}, "at_a_lower_density_in_r2SCAN": {"dopant_density_in_1e14_per_cm2": 0.65, "segregation_energy_eV": {"from the interior of Si": -1.26, "from the interior of C49-TiSi₂": -0.14}, "electron_barrier_shift_eV": -0.04, "neighbours_at_the_interface": "3 Si at 2.55 to 2.70 Å and 3 Ti at 2.74 to 2.86 Å"}, "sites": [{"relaxed_in": "r2SCAN", "place": "the interior of Si", "sort": "in place of Si", "height_over_the_boundary_A": -14.6, "neighbours": "4 Si at 2.42 to 2.44 Å", "replaces_atom": 52, "counts_as_the_interface": false, "energy_eV": {"r2SCAN": 1.25, "HSE06": 1.45}, "raises_the_upper_ends_levels_against_the_lowers_by_eV": {"r2SCAN": -0.16}}, {"relaxed_in": "r2SCAN", "place": "the sixth atomic layer of Si", "sort": "in place of Si", "height_over_the_boundary_A": -8.3, "neighbours": "4 Si at 2.42 to 2.44 Å", "replaces_atom": 83, "counts_as_the_interface": false, "energy_eV": {"r2SCAN": 1.2}, "raises_the_upper_ends_levels_against_the_lowers_by_eV": {"r2SCAN": -0.11}}, {"relaxed_in": "r2SCAN", "place": "the third atomic layer of Si", "sort": "in place of Si", "height_over_the_boundary_A": -4.2, "neighbours": "4 Si at 2.41 to 2.53 Å", "replaces_atom": 116, "counts_as_the_interface": true, "energy_eV": {"r2SCAN": 0.89, "HSE06": 0.98}, "electron_barrier_shift_eV": {"r2SCAN": 0.09, "HSE06": 0.22}}, {"relaxed_in": "r2SCAN", "place": "the first atomic layer of Si", "sort": "in place of Si", "height_over_the_boundary_A": -1.0, "neighbours": "6 Si at 2.46 to 2.89 Å and 1 Ti at 3.29 Å", "replaces_atom": 118, "counts_as_the_interface": true, "energy_eV": {"r2SCAN": 0.42}, "electron_barrier_shift_eV": {"r2SCAN": 0.03}}, {"relaxed_in": "r2SCAN", "place": "the first atomic layer of C49-TiSi₂", "sort": "in place of Si", "height_over_the_boundary_A": 0.8, "neighbours": "6 Si at 2.62 to 3.00 Å and 4 Ti at 2.64 to 3.02 Å", "replaces_atom": 130, "counts_as_the_interface": true, "energy_eV": {"r2SCAN": 0.1}, "electron_barrier_shift_eV": {"r2SCAN": -0.03}}, {"relaxed_in": "r2SCAN", "place": "the first atomic layer of C49-TiSi₂", "sort": "in place of Si", "height_over_the_boundary_A": 0.9, "neighbours": "4 Si at 2.55 to 2.81 Å and 4 Ti at 2.69 to 2.96 Å", "replaces_atom": 148, "counts_as_the_interface": true, "energy_eV": {"r2SCAN": 0.1}, "electron_barrier_shift_eV": {"r2SCAN": -0.01}}, {"relaxed_in": "r2SCAN", "place": "the first atomic layer of C49-TiSi₂", "sort": "in place of Si", "height_over_the_boundary_A": 1.0, "neighbours": "3 Si at 2.59 to 2.67 Å and 3 Ti at 2.75 to 2.86 Å", "replaces_atom": 132, "counts_as_the_interface": true, "energy_eV": {"r2SCAN": 0.05, "HSE06": 0.03}, "electron_barrier_shift_eV": {"r2SCAN": -0.03, "HSE06": -0.04}}, {"relaxed_in": "r2SCAN", "place": "the first atomic layer of C49-TiSi₂", "sort": "in place of Si", "height_over_the_boundary_A": 1.0, "neighbours": "3 Si at 2.54 to 2.70 Å and 3 Ti at 2.75 to 2.86 Å", "replaces_atom": 131, "counts_as_the_interface": true, "energy_eV": {"r2SCAN": 0.0, "HSE06": 0.0}, "electron_barrier_shift_eV": {"r2SCAN": -0.07, "HSE06": -0.1}}, {"relaxed_in": "r2SCAN", "place": "the interior of C49-TiSi₂", "sort": "in place of Si", "height_over_the_boundary_A": 7.8, "neighbours": "4 Si at 2.54 to 2.56 Å and 4 Ti at 2.68 to 2.74 Å", "replaces_atom": 198, "counts_as_the_interface": false, "energy_eV": {"r2SCAN": 0.13, "HSE06": 0.18}}, {"relaxed_in": "r2SCAN", "place": "the interior of C49-TiSi₂", "sort": "in place of Si", "height_over_the_boundary_A": 10.0, "neighbours": "6 Si at 2.47 to 2.94 Å and 6 Ti at 2.60 to 2.98 Å", "replaces_atom": 202, "counts_as_the_interface": false, "energy_eV": {"r2SCAN": 0.24}}], "change_in_an_electrons_potential_energy": {"about": "In r²SCAN, with the dopant on that lowest site: the median over the other atoms in slices of 4 Å, against the deep atoms of Si.", "height_over_the_boundary_A": [-30, -26, -21, -17, -14, -10, -6, -2, 2, 7, 10, 13, 17], "eV": [0.0, 0.0, 0.0, 0.0, 0.0, 0.0, -0.01, -0.02, 0.08, 0.08, 0.07, 0.07, 0.07]}, "structures": {"about": "Cartesian positions in Å, both relaxed in r²SCAN. The doped one has the lowest site at the interface, and began from PET-MAD's relaxed structure. Atoms count from 1.", "cell": [[-7.6993, 0.0, 0.0], [1.9248, -10.0016, 0.0], [0.0, 0.0, 61.5552]], "boundary_z": 38.29, "held_atoms": [1, 2, 8, 9, 15, 16, 22, 23, 29, 30, 36, 37, 43, 44, 45, 46, 47, 48, 187, 188, 189, 190, 191, 192, 217, 218, 219, 220, 221, 222], "clean": ["Si -0.001 -6.665 7.995", "Si -5.775 -5.553 8.755", "Si -5.774 -5.554 11.109", "Si -3.849 -4.443 11.895", "Si -3.848 -4.443 14.252", "Si -1.923 -3.332 15.037", "Si -1.922 -3.332 17.394", "Si -1.926 -3.331 7.995", "Si -0.001 -2.219 8.755", "Si 0.000 -2.220 11.109", "Si -5.774 -1.109 11.895", "Si -5.773 -1.109 14.251", "Si -1.923 -10.000 15.037", "Si -1.922 -10.000 17.394", "Si -3.851 -6.665 7.995", "Si -1.926 -5.553 8.755", "Si -1.924 -5.554 11.109", "Si 0.000 -4.443 11.895", "Si 0.002 -4.443 14.251", "Si -5.773 -3.332 15.037", "Si -5.772 -3.332 17.393", "Si -5.775 -3.331 7.995", "Si -3.851 -2.219 8.755", "Si -3.849 -2.220 11.109", "Si -1.924 -1.109 11.896", "Si -1.923 -1.109 14.252", "Si 1.927 -10.000 15.038", "Si 1.928 -10.000 17.395", "Si 1.924 -9.998 7.995", "Si -3.851 -8.887 8.755", "Si -3.849 -8.888 11.109", "Si -1.924 -7.777 11.895", "Si -1.923 -7.777 14.251", "Si 0.002 -6.666 15.036", "Si 0.003 -6.666 17.393", "Si -1.926 -9.999 7.995", "Si -0.001 -8.887 8.755", "Si 0.000 -8.888 11.109", "Si -5.774 -7.777 11.895", "Si -5.773 -7.777 14.251", "Si -3.848 -6.666 15.037", "Si -3.846 -6.667 17.394", "H -0.001 -6.665 6.500", "H -1.926 -3.330 6.500", "H -3.851 -6.664 6.500", "H -5.775 -3.331 6.500", "H 1.924 -9.999 6.500", "H -1.926 -9.999 6.500", "Si 0.003 -2.222 18.180", "Si 0.004 -2.222 20.537", "Si -5.770 -1.111 21.324", "Si -5.769 -1.111 23.682", "Si -1.919 -10.001 24.466", "Si -1.918 -10.001 26.824", "Si 0.006 -8.893 27.618", "Si 0.006 -8.895 29.979", "Si -5.766 -7.783 30.764", "Si 0.003 -8.889 18.179", "Si 0.004 -8.889 20.536", "Si -5.770 -7.778 21.322", "Si -5.769 -7.778 23.679", "Si -3.845 -6.667 24.466", "Si -3.845 -6.666 26.824", "Si -1.918 -5.554 27.604", "Si -1.917 -5.554 29.959", "Si 0.003 -4.439 30.752", "Si -3.847 -2.221 18.179", "Si -3.846 -2.222 20.535", "Si -1.921 -1.110 21.320", "Si -1.921 -1.111 23.676", "Si 1.928 -10.001 24.462", "Si 0.002 0.000 26.818", "Si -3.848 -8.892 27.601", "Si -3.850 -8.894 29.955", "Si -1.931 -7.778 30.735", "Si -3.846 -8.889 18.181", "Si -3.845 -8.889 20.538", "Si -1.920 -7.778 21.325", "Si -1.919 -7.777 23.683", "Si 0.008 -6.668 24.471", "Si 0.010 -6.669 26.831", "Si -5.766 -5.555 27.622", "Si -5.763 -5.555 29.986", "Si -3.830 -4.438 30.761", "Si -5.772 -5.556 18.177", "Si -5.770 -5.556 20.534", "Si -3.846 -4.445 21.318", "Si -3.845 -4.446 23.674", "Si -1.920 -3.335 24.456", "Si -1.918 -3.336 26.809", "Si 0.006 -2.226 27.592", "Si 0.007 -2.228 29.944", "Si -5.767 -1.122 30.720", "Si -1.921 -5.556 18.179", "Si -1.920 -5.556 20.536", "Si 0.005 -4.446 21.322", "Si 0.007 -4.447 23.679", "Si -5.767 -3.336 24.465", "Si -5.764 -3.336 26.822", "Si -3.837 -2.224 27.603", "Si -3.831 -2.224 29.959", "Si -1.905 -1.123 30.758", "Si -5.770 -7.788 33.127", "Si -3.854 -6.652 33.906", "Si -3.903 -6.689 36.279", "Si -1.950 -5.575 37.093", "Si 0.007 -4.444 33.115", "Si -5.755 -3.335 33.877", "Si -5.786 -3.346 36.238", "Si -3.890 -2.171 37.053", "Si -1.944 -7.780 33.085", "Si -0.020 -6.675 33.853", "Si -0.060 -6.722 36.193", "Si -5.875 -5.585 37.029", "Si -3.820 -4.435 33.125", "Si -1.897 -3.330 33.957", "Si -1.914 -3.309 36.369", "Si 0.056 -2.227 37.164", "Si -5.761 -1.123 33.068", "Si -3.840 -0.012 33.831", "Si -1.936 -9.962 36.165", "Si 0.005 -8.922 37.032", "Si -1.889 -1.117 33.121", "Si -7.656 -0.017 33.910", "Si -5.737 -10.000 36.276", "Si -3.818 -8.893 37.139", "Ti -4.142 -3.458 39.735", "Ti -1.058 -4.261 39.444", "Si -1.122 -6.907 39.541", "Si -4.159 -0.917 39.177", "Si -7.187 -0.156 39.555", "Si -5.681 -7.701 39.475", "Ti -3.443 -0.877 41.830", "Ti -0.305 -1.618 41.628", "Si -0.267 -4.184 41.858", "Si -1.468 -8.237 41.564", "Si -4.550 -7.464 41.687", "Si -5.000 -4.961 41.648", "Ti -0.816 -8.171 44.042", "Ti -5.354 -8.921 43.821", "Si -7.282 -1.511 44.077", "Si -0.793 -5.581 43.731", "Si -3.837 -4.792 43.884", "Si -4.284 -2.286 43.886", "Ti -3.200 -8.528 39.697", "Ti -0.054 -9.269 39.560", "Si -1.963 -1.842 39.566", "Si -3.261 -5.883 39.238", "Si -6.224 -5.092 39.356", "Si -6.692 -2.617 39.425", "Ti -2.472 -5.838 41.818", "Ti 0.650 -6.588 41.524", "Si 0.732 -9.174 41.886", "Si -2.423 -3.238 41.534", "Si -5.503 -2.484 41.699", "Si -4.032 -9.973 41.696", "Ti -1.771 -3.172 44.031", "Ti -6.324 -3.931 43.807", "Si -6.328 -6.514 44.047", "Si -1.753 -0.569 43.748", "Si -2.860 -9.793 43.906", "Si -3.324 -7.278 43.886", "Ti -0.106 -5.492 46.222", "Ti -4.654 -6.237 45.981", "Si -4.651 -8.826 46.272", "Si -0.095 -2.902 45.944", "Si -3.111 -2.116 46.107", "Si -1.643 -9.608 46.103", "Ti -7.094 -2.808 48.412", "Ti -3.942 -3.558 48.177", "Si -3.953 -6.146 48.459", "Si -7.087 -0.218 48.140", "Si -0.476 -9.437 48.313", "Si -0.933 -6.926 48.299", "Ti -6.388 -0.124 50.606", "Ti -3.233 -0.875 50.372", "Si -3.256 -3.481 50.661", "Si -4.458 -7.541 50.327", "Si 0.238 -6.755 50.512", "Si -0.220 -4.249 50.505", "Ti -3.743 -7.435 52.744", "Ti -0.620 -8.188 52.558", "Si -2.566 -0.768 52.875", "Si -3.807 -4.862 52.582", "Si -6.751 -4.078 52.733", "Si -7.208 -1.564 52.727", "Ti -3.010 -4.772 55.021", "Ti 0.145 -5.531 54.774", "Si 0.137 -8.117 55.055", "Si -3.002 -2.185 54.740", "Si -6.012 -1.404 54.901", "Si -4.552 -8.899 54.894", "Ti -1.063 -0.485 46.234", "Ti -5.611 -1.239 45.992", "Si -5.621 -3.829 46.265", "Si 0.877 -7.897 45.940", "Si -2.152 -7.116 46.106", "Si -2.609 -4.609 46.092", "Ti -6.131 -7.806 48.413", "Ti -2.978 -8.558 48.180", "Si -4.915 -1.146 48.461", "Si -6.128 -5.220 48.137", "Si -1.442 -4.439 48.309", "Si -1.895 -1.930 48.301", "Ti -5.425 -5.124 50.606", "Ti -2.271 -5.876 50.370", "Si -2.294 -8.483 50.660", "Si -5.421 -2.540 50.328", "Si -0.726 -1.754 50.511", "Si 0.745 -9.249 50.508", "Ti -4.705 -2.434 52.746", "Ti -1.583 -3.188 52.560", "Si -1.603 -5.770 52.873", "Si -2.844 -9.862 52.582", "Si -5.788 -9.079 52.732", "Si -6.245 -6.565 52.726", "Ti -2.047 -9.773 55.021", "Ti -0.817 -0.530 54.774", "Si -0.825 -3.116 55.055", "Si -2.040 -7.186 54.740", "Si -5.050 -6.405 54.901", "Si -5.515 -3.898 54.894"], "doped": ["Si -0.001 -6.665 8.004", "Si -5.775 -5.553 8.764", "Si -5.774 -5.557 11.119", "Si -3.849 -4.447 11.905", "Si -3.847 -4.450 14.262", "Si -1.922 -3.339 15.048", "Si -1.921 -3.343 17.405", "Si -1.926 -3.331 8.004", "Si -0.001 -2.219 8.764", "Si 0.001 -2.223 11.119", "Si -5.774 -1.113 11.905", "Si -5.772 -1.116 14.262", "Si -1.923 -10.007 15.048", "Si -1.921 -10.010 17.405", "Si -3.851 -6.665 8.004", "Si -1.926 -5.553 8.764", "Si -1.924 -5.557 11.119", "Si 0.001 -4.447 11.905", "Si 0.002 -4.450 14.261", "Si -5.772 -3.339 15.047", "Si -5.771 -3.343 17.404", "Si -5.775 -3.331 8.005", "Si -3.851 -2.219 8.764", "Si -3.849 -2.223 11.119", "Si -1.924 -1.113 11.906", "Si -1.922 -1.116 14.262", "Si 1.927 -10.007 15.049", "Si 1.929 -10.010 17.406", "Si 1.924 -9.998 8.004", "Si -3.851 -8.887 8.764", "Si -3.849 -8.891 11.118", "Si -1.924 -7.781 11.905", "Si -1.923 -7.784 14.261", "Si 0.002 -6.674 15.047", "Si 0.004 -6.677 17.404", "Si -1.926 -9.999 8.004", "Si -0.001 -8.887 8.764", "Si 0.001 -8.891 11.119", "Si -5.774 -7.781 11.905", "Si -5.772 -7.784 14.262", "Si -3.847 -6.674 15.047", "Si -3.845 -6.677 17.405", "H -0.001 -6.665 6.509", "H -1.926 -3.330 6.509", "H -3.851 -6.664 6.509", "H -5.775 -3.331 6.510", "H 1.924 -9.999 6.509", "H -1.926 -9.999 6.509", "Si 0.004 -2.232 18.192", "Si 0.006 -2.236 20.549", "Si -5.769 -1.125 21.336", "Si -5.767 -1.128 23.694", "Si -1.917 -10.019 24.479", "Si -1.916 -10.022 26.837", "Si 0.008 -8.914 27.632", "Si 0.008 -8.917 29.995", "Si -5.763 -7.806 30.777", "Si 0.004 -8.900 18.191", "Si 0.005 -8.902 20.548", "Si -5.769 -7.792 21.334", "Si -5.768 -7.795 23.692", "Si -3.844 -6.684 24.479", "Si -3.843 -6.686 26.837", "Si -1.917 -5.575 27.619", "Si -1.916 -5.578 29.976", "Si 0.004 -4.463 30.769", "Si -3.846 -2.232 18.190", "Si -3.845 -2.235 20.547", "Si -1.920 -1.125 21.332", "Si -1.919 -1.128 23.688", "Si 1.929 -10.019 24.475", "Si 0.004 -0.021 26.831", "Si -3.846 -8.912 27.613", "Si -3.847 -8.916 29.966", "Si -1.929 -7.802 30.752", "Si -3.845 -8.900 18.192", "Si -3.844 -8.903 20.551", "Si -1.919 -7.792 21.337", "Si -1.917 -7.794 23.696", "Si 0.009 -6.686 24.485", "Si 0.011 -6.689 26.845", "Si -5.764 -5.575 27.637", "Si -5.761 -5.577 30.002", "Si -3.829 -4.463 30.781", "Si -5.771 -5.567 18.189", "Si -5.769 -5.570 20.545", "Si -3.845 -4.460 21.330", "Si -3.843 -4.463 23.686", "Si -1.918 -3.353 24.468", "Si -1.916 -3.357 26.822", "Si 0.007 -2.247 27.605", "Si 0.008 -2.252 29.958", "Si -5.763 -1.146 30.727", "Si -1.920 -5.567 18.190", "Si -1.919 -5.570 20.548", "Si 0.007 -4.460 21.334", "Si 0.009 -4.464 23.691", "Si -5.766 -3.353 24.477", "Si -5.763 -3.357 26.835", "Si -3.835 -2.246 27.615", "Si -3.829 -2.249 29.970", "Si -1.904 -1.147 30.771", "Si -5.765 -7.810 33.140", "Si -3.849 -6.681 33.933", "Si -3.908 -6.700 36.310", "Si -1.941 -5.604 37.130", "Si 0.008 -4.471 33.132", "Si -5.756 -3.358 33.892", "Si -5.786 -3.356 36.252", "Si -3.894 -2.199 37.094", "Si -1.942 -7.807 33.103", "Si -0.017 -6.703 33.870", "Si -0.060 -6.753 36.208", "Si -5.886 -5.595 37.032", "Si -3.818 -4.463 33.148", "Si -1.895 -3.359 33.981", "Si -1.925 -3.334 36.393", "Si 0.053 -2.256 37.203", "Si -5.751 -1.152 33.071", "Si -3.839 -0.039 33.852", "Si -1.926 -10.000 36.192", "Si 0.018 -8.954 37.052", "Si -1.892 -1.148 33.134", "Si -7.649 -0.049 33.894", "Si -5.746 -10.027 36.256", "Si -3.821 -8.925 37.139", "Ti -4.134 -3.451 39.734", "Ti -1.085 -4.252 39.451", "Si -1.142 -6.858 39.545", "Si -4.205 -0.905 39.214", "Al -7.202 -0.204 39.274", "Si -5.701 -7.681 39.536", "Ti -3.442 -0.871 41.830", "Ti -0.300 -1.614 41.628", "Si -0.269 -4.175 41.864", "Si -1.476 -8.218 41.589", "Si -4.545 -7.467 41.698", "Si -5.000 -4.952 41.664", "Ti -0.818 -8.165 44.049", "Ti -5.356 -8.917 43.817", "Si -7.282 -1.506 44.077", "Si -0.797 -5.575 43.737", "Si -3.837 -4.785 43.890", "Si -4.281 -2.279 43.889", "Ti -3.172 -8.492 39.694", "Ti -0.164 -9.214 39.576", "Si -1.932 -1.783 39.567", "Si -3.314 -5.872 39.268", "Si -6.216 -5.119 39.350", "Si -6.689 -2.686 39.472", "Ti -2.479 -5.829 41.824", "Ti 0.648 -6.575 41.528", "Si 0.741 -9.170 41.863", "Si -2.410 -3.215 41.528", "Si -5.498 -2.475 41.705", "Si -4.035 -9.967 41.662", "Ti -1.770 -3.169 44.034", "Ti -6.322 -3.922 43.811", "Si -6.331 -6.507 44.052", "Si -1.748 -0.563 43.736", "Si -2.869 -9.784 43.886", "Si -3.325 -7.268 43.898", "Ti -0.106 -5.485 46.226", "Ti -4.656 -6.231 45.983", "Si -4.650 -8.821 46.271", "Si -0.095 -2.896 45.944", "Si -3.112 -2.109 46.107", "Si -1.649 -9.604 46.098", "Ti -7.096 -2.804 48.411", "Ti -3.944 -3.553 48.178", "Si -3.955 -6.142 48.461", "Si -7.088 -0.213 48.137", "Si -0.479 -9.433 48.310", "Si -0.934 -6.923 48.302", "Ti -6.389 -0.122 50.606", "Ti -3.234 -0.873 50.372", "Si -3.257 -3.479 50.661", "Si -4.460 -7.538 50.328", "Si 0.237 -6.753 50.513", "Si -0.220 -4.246 50.507", "Ti -3.743 -7.433 52.745", "Ti -0.620 -8.187 52.558", "Si -2.566 -0.767 52.875", "Si -3.807 -4.860 52.582", "Si -6.751 -4.077 52.734", "Si -7.207 -1.563 52.727", "Ti -3.010 -4.772 55.021", "Ti 0.145 -5.531 54.774", "Si 0.137 -8.117 55.055", "Si -3.002 -2.185 54.740", "Si -6.012 -1.404 54.901", "Si -4.552 -8.899 54.894", "Ti -1.066 -0.481 46.228", "Ti -5.613 -1.233 45.990", "Si -5.622 -3.822 46.268", "Si 0.876 -7.892 45.942", "Si -2.153 -7.111 46.109", "Si -2.608 -4.603 46.096", "Ti -6.133 -7.803 48.413", "Ti -2.980 -8.554 48.181", "Si -4.916 -1.142 48.461", "Si -6.128 -5.215 48.139", "Si -1.443 -4.435 48.311", "Si -1.895 -1.925 48.301", "Ti -5.426 -5.121 50.607", "Ti -2.272 -5.873 50.371", "Si -2.295 -8.480 50.661", "Si -5.422 -2.536 50.327", "Si -0.726 -1.751 50.512", "Si 0.742 -9.246 50.507", "Ti -4.706 -2.432 52.745", "Ti -1.584 -3.186 52.559", "Si -1.604 -5.768 52.874", "Si -2.845 -9.861 52.582", "Si -5.788 -9.078 52.733", "Si -6.244 -6.564 52.727", "Ti -2.047 -9.773 55.021", "Ti -0.817 -0.530 54.774", "Si -0.825 -3.116 55.055", "Si -2.040 -7.186 54.740", "Si -5.050 -6.405 54.901", "Si -5.515 -3.898 54.894"]}, "notes_on_the_results": {"warnings": ["On some of the other sites r²SCAN's Fermi level reaches a band edge, which limits their shifts."]}, "run_times": ["r²SCAN relaxation in our DFT code, 30 runs (222 to 223 atoms): 247 to 551 s each on 16 vCPUs (AMD EPYC).", "search of the dopant's sites with the learned potential PET-MAD (222 atoms): 867 s on 16 vCPUs (Intel Xeon).", "r²SCAN single point in our DFT code, 28 runs (2 to 222 atoms): 3 to 973 s each on 16 vCPUs (AMD EPYC, Intel Xeon).", "HSE06 single point in our DFT code, 6 runs (222 atoms): 480 to 676 s each on 60 vCPUs (Intel Xeon).", "HSE06 single point in our DFT code, 6 runs (222 atoms): 317 to 453 s each on 32 vCPUs (AMD EPYC).", "r²SCAN relaxation in our DFT code, 4 runs (444 atoms): 441 to 608 s each on 32 vCPUs (AMD EPYC).", "r²SCAN single point in our DFT code, 4 runs (444 atoms): 325 to 675 s each on 32 vCPUs (AMD EPYC).", "r²SCAN band edges of a bulk crystal in our DFT code, 2 runs (2 atoms): 5 s each on 16 vCPUs (AMD EPYC).", "HSE06 band edges of a bulk crystal in our DFT code (2 atoms): 7 s on 16 vCPUs (AMD EPYC)."]}